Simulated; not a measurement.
{"formula": "CePdCl6", "space_group": "P-1", "property": "effective masses", "method": {"name": "r²SCAN+rVV10 without spin–orbit coupling or phonons, as the bare bands' conductivity masses, averaged over each edge's carriers at 300 K", "program": "The DFT code and BoltzTraP2 26.3.1"}, "notes": ["A carrier's mass is the harmonic mean over directions.", "The distance to the next band is the least at one k-point, among the states within 0.1 eV of the edge.", "Values are capped at 50 mₑ. A heavier mass is only rough, and the interpolation's noise can make it far too light.", "Coordinates of k are in the reciprocal axes of the conventional cell."], "caution": "Some of these results are doubtful; see the notes after them.", "structure": {"cell": {"a": 6.029, "b": 6.719, "c": 6.957, "alpha": 55.95, "beta": 67.89, "gamma": 90}, "sites": [["Ce", "1a", 0, 0, 0], ["Pd", "1e", 0.5, 0.5, 0], ["Cl", "2i", -0.049, 0.7739, 0.4561], ["Cl", "2i", 0.2816, 0.4419, 0.8151], ["Cl", "2i", 0.4341, 0.8918, 0.8318]], "relaxed_in": "r²SCAN+rVV10", "starting_structure": "a calculated one from the Alexandria database"}, "values": {"electron_mass_mₑ": 6.7, "electron_masses_by_direction_mₑ": {"at 12° from b": 3.8, "at 12° from a": 5.4, "normal to the ab plane": "over 50"}, "electron_mass_within_layers_mₑ": 4.5, "electron_density_of_states_mass_mₑ": 9.3, "effective_density_of_conduction_states_at_300_K_per_cm3": 7.1e+20, "conduction_bottom_at": "zone-boundary point k = (0.5, 0, 0.5)", "distance_to_the_next_conduction_band_eV": 0.01, "hole_mass_mₑ": 5.5, "hole_masses_by_direction_mₑ": {"at 23° from the normal to the ab plane": 2.9, "at 13° from b": 7.3, "at 8° from the normal to the bc plane": 16}, "hole_mass_within_layers_mₑ": 8.2, "hole_density_of_states_mass_mₑ": 6.9, "effective_density_of_valence_states_at_300_K_per_cm3": 4.5e+20, "valence_top_at": "zone-boundary point k = (0, 0, 0.5)", "distance_to_the_next_valence_band_eV": 0.41}, "ground_state": {"method": "r²SCAN+rVV10", "program": "dft", "energy_above_hull_meV_per_atom": 91, "magnetic_order": "none"}, "notes_on_the_results": {"notes": ["Electrons, whose edge lies at the zone-boundary point k = (0.5, 0, 0.5): 3.81 mₑ at 12° from b, 5.40 at 12° from a and 540 normal to the ab plane, with a harmonic mean of 6.67. Within the layers the mass runs from 3.81 mₑ at 12° from b to 5.40 at 12° from a, with a harmonic mean of 4.47. Their density-of-states mass, with all bands and valleys, is 9.28 mₑ. At the edge's own wavevector, the next band lies 0.12 eV higher. Among the states within 0.1 eV of the edge, that vertical distance falls to about 0.01 eV.", "The gap of these bands, 0.67 eV, is well under HSE06's with spin–orbit coupling, 1.86, so their edges may be other states than the real ones, or have other shapes.", "The conduction band may be cerium's 4f, which r²SCAN misplaces.", "The remaining notes are on the crystal's structure and ground state.", "The crystal's relaxation moved far from the starting structure.", "In our tests on compounds of Rh, Ir, Pd, Pt or Au with oxygen or a halogen, so narrow a gap in r²SCAN+rVV10 was typically 45 to 65% narrower than HSE06's, which may itself be too wide."], "on_the_method": {"known_error": "We have no test on bands as narrow as its electrons' and holes', whose masses depend strongly on the functional, and whose real carriers often hop as small polarons."}}, "run_times": {"this_property": ["r²SCAN+rVV10 single point with band energies, 6 runs (8 atoms, 5×5×5 k-mesh): from 4 s (bands at 127 k-points) to 27 s (bands at 320 k-points) on 16 vCPUs, summing to 62 s.", "BoltzTraP2, band interpolation and Boltzmann transport (8 atoms, 7 bands, 557 irreducible k-points): 9 s on 4 vCPUs (AMD EPYC).", "Together these used 17 vCPU-minutes."]}}